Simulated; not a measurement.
{"series": "Se in place of P at the dislocations of GaP", "what_changes": "the dislocation", "about": "These values are gathered from the members' own records, and the series may have further members that aren't given here. A pair of members is compared in the methods that have both. The methods disagree on it if two put it in opposite orders, each by more than any stated margin, and it's otherwise too close to tell if one is within that margin. Signs are counted likewise. A percentage is null where the mean size is within the margin. Agreement between methods doesn't show that they're right.", "quantities": [{"quantity": "the binding energy at the best place found, with the Fermi level at mid-gap unless a note says otherwise, in eV (positive for attraction)", "methods_and_checks": ["Plane-wave PAW DFT, on periodic arrays of dislocations 1 to 4 nm apart. r²SCAN relaxed the structures, and the other methods are single points. This kind of calculation missed its small check against measurements. In Si, r²SCAN binds neutral O 44% and neutral B 90% more strongly than measured, and neutral Au 53% more weakly, though measurements average over sites. A weaker check of sites, mostly against images of nitride alloys, passed with 9 of 10: in eight cases in GaN, AlN and diamond (four from one experiment) r²SCAN puts the solute on the observed side of the core, as its size alone would, and in GaN it picks the dislocation that gathers more Al, but not the one that gathers more Mg. Binding energies in other hosts, and the charge levels, are unchecked."], "members": [{"member": "90° Shockley partial (Ga core; double period)", "note": "Its charge is +1 at the core and +1 in the perfect crystal. Its record lists doubts."}, {"member": "90° Shockley partial (P core; double period)", "note": "Its charge is −1 at the core and +1 in the perfect crystal. In r²SCAN the clean cell would itself take up charge at that Fermi level, so the neutral line isn't the true reference there. Its record lists other doubts.", "dielectric-dependent r²SCAN hybrid": 1.0}, {"member": "30° Shockley partial (Ga core)", "note": "Its charge is +1 at the core and +1 in the perfect crystal. Its record lists doubts."}, {"member": "30° Shockley partial (P core)", "note": "Its charge is −1 at the core and +1 in the perfect crystal. Its record lists doubts.", "r²SCAN": 1.02, "HSE06": 0.75, "dielectric-dependent r²SCAN hybrid": 0.96}, {"member": "perfect 60° dislocation (Ga core)", "note": "Its charge is +1 at the core and +1 in the perfect crystal. Its record lists doubts.", "r²SCAN": 0.11, "HSE06": 0.08, "dielectric-dependent r²SCAN hybrid": 0.12}, {"member": "perfect 60° dislocation (P core)", "note": "Its charge is +1 at the core and +1 in the perfect crystal. Its record lists doubts.", "r²SCAN": 0.53, "HSE06": 0.53, "dielectric-dependent r²SCAN hybrid": 0.56}, {"member": "Lomer edge dislocation (Ga core)", "note": "Its charge is +1 at the core and +1 in the perfect crystal. Its record lists doubts."}, {"member": "perfect screw dislocation (glide set)", "note": "Its charge is +1 at the core and +1 in the perfect crystal.", "r²SCAN": 0.31, "HSE06": 0.31, "dielectric-dependent r²SCAN hybrid": 0.32}]}]}